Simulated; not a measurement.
{"formula": "RbNaFe2Br8", "space_group": "C2/m", "property": "Bader charges", "method": {"name": "r²SCAN+U+rVV10 (U = 2.5 eV on Fe), with Bader's analysis of the density", "program": "our DFT code", "known_error": "In our tests on over 100 crystals, our DFT code's and VASP's mean charges of an element differed by 0.01 e in the median, and by about 0.3 e at most, in perchlorates, where our DFT code's match a calculation with all the electrons."}, "notes": ["A Bader charge is not an oxidation state: in a salt it's usually smaller, and in an alloy it also counts how the atoms share the space.", "Our own script averages the atoms' charges, and gives any maximum of the density on a bond between two like atoms of a non-metal or metalloid to those atoms.", "The remaining notes are on the crystal's structure and ground state.", "In our tests on five chlorides and bromides, the gap in r²SCAN with a U was up to 1.5 eV too narrow.", "r²SCAN+U+rVV10 can choose the wrong magnetic order, or give one to a crystal that really has none."], "structure": {"cell": {"a": 10.872, "b": 7.713, "c": 9.928, "beta": 99.39}, "sites": [["Rb", "2a", 0, 0, 0], ["Na", "2c", 0, 0, 0.5], ["Fe", "4i", 0.4051, 0, 0.7213], ["Br", "4i", 0.2673, 0, 0.5145], ["Br", "4i", 0.317, 0, 0.922], ["Br", "8j", 0.0363, 0.2538, 0.7249]], "relaxed_in": "r²SCAN+U+rVV10 (U = 2.5 eV on Fe)", "starting_structure": "a calculated one from the Alexandria database"}, "values": {"mean_charges_e": {"Rb": 0.88, "Na": 0.88, "Fe": 1.43, "Br": -0.58}, "mean_basin_volumes_Å3": {"Rb": 30.4, "Na": 9.6, "Fe": 12.4, "Br": 40.8}}, "ground_state": {"method": "r²SCAN+U+rVV10", "program": "our DFT code", "energy_above_hull_meV_per_atom": 34, "magnetic_order": "antiferromagnetic"}, "notes_on_the_results": {"notes": ["The basins leave out 5% of the cell, where the density is under 0.001 electrons per bohr³."]}, "run_times": {"this_property": ["Our DFT code, r²SCAN+U+rVV10 single point with Bader charges (24 atoms, 64 k-points, spin-polarised): 60 s on 16 vCPUs (AMD EPYC)."]}}